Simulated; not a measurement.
{"formula": "CuMnO3F", "space_group": "Imma", "property": "relaxed structure and formation energy", "method": {"name": "r²SCAN", "program": "dft", "known_error": "On oxides and halides in our tests, it missed measured formation enthalpies by 0.07 eV per atom and volumes by 1% on average. Its competing phases and elements may have used any of our builds. Put on one zero, their energies agreed within 0.13 meV per atom in nine of ten, but about one magnetic run in fifty ended in another state."}, "notes": ["A learned potential took the relaxation's first steps, and DFT finished it. No distortion of lower symmetry was looked for, except any that an order of spins or orbitals brings, so the crystal may be unstable against one.", "The hull is built from a list of measured and predicted phases of these elements, in the same method. Most of those were relaxed by a learned potential and then loosely by DFT, which in a few left the potential's cell as it was.", "In our tests the cohesive energies of 22 transition metals missed by 0.4 eV per atom on average, and a compound carries its elements' errors in proportion.", "A label such as O1 counts that element's sites, in the structure's order.", "Our list of phases has no other structure of this formula, so none was compared.", "r²SCAN binds monovalent Cu in oxides too weakly against divalent Cu and the metal, by about 0.1 eV for each Cu atom in our test against measurement. So it makes Cu₂O unstable against CuO and Cu, though the real one is stable.", "Without a U, r²SCAN can turn an insulating oxide or halide with moments into a metal.", "r²SCAN can give a metal moments that are too large, or that the real one lacks, and can choose the wrong order."], "caution": "Some of these results are doubtful; see the notes after them.", "values": {"formation_energy_eV_per_atom": -1.491, "energy_above_hull_meV_per_atom": 105, "cohesive_energy_eV_per_atom": 4.25, "band_gap_eV": 0.0, "states_at_fermi_level_per_eV_per_atom": 0.08, "unenhanced_sommerfeld_coefficient_mJ_per_K2_per_mol_of_atoms": 0.18, "density_g_per_cm3": 5.41, "volume_Å3_per_atom": 9.49, "magnetic_order": "antiferromagnetic", "kind_of_order_is_decided_in_this_method": true, "net_moment_μB_per_formula_unit": 0.0, "dimensions_of_bonding": 3, "is_polar": false, "nearest_neighbours_Å": {"Cu–O": 1.85, "Mn–F": 1.85}, "neighbours": {"Cu": "4 O (2 at 1.85 and 2 at 1.86 Å) and 2 F at 2.13 Å [CuO₄F₂ octahedron, uneven bonds, angles 85 to 95°]", "Mn": "1 F at 1.85 Å and 5 O (4 at 1.88 and 1 at 1.90 Å) [MnFO₅ octahedron, angles 77 to 102°]", "O1": "2 Cu at 1.86 Å and 1 Mn at 1.90 Å", "O2": "1 Cu at 1.85 Å and 2 Mn at 1.88 Å", "F": "1 Mn at 1.85 Å and 2 Cu at 2.13 Å"}, "shortest_distances_of_other_pairs_Å": {"Cu–Cu": 2.93, "Mn–Mn": 2.95, "Cu–Mn": 3.36}, "lowest_mixture_of_other_formulas": [{"formula": "MnO2", "space_group": "P4_2/mnm", "share_of_atoms": 0.5, "formation_energy_eV_per_atom": -2.008, "structure_is_from": "the Materials Project"}, {"formula": "Cu2OF2", "space_group": "C2/c", "share_of_atoms": 0.417, "formation_energy_eV_per_atom": -1.414, "structure_is_from": "our own calculations"}, {"formula": "O2", "space_group": "C2/m", "share_of_atoms": 0.083, "formation_energy_eV_per_atom": -0.028, "structure_is_from": "the Materials Project"}], "energy_above_that_mixture_meV_per_atom": 105}, "structure": {"cell": {"a": 5.851, "b": 6.043, "c": 6.445}, "sites": [["Cu", "4c", 0.25, 0.25, 0.25], ["Mn", "4e", 0, 0.25, 0.7233], ["O", "4e", 0, 0.25, 0.4291], ["O", "8g", 0.25, 0.5555, 0.25], ["F", "4e", 0, 0.25, 0.01]], "relaxed_in": "r²SCAN", "before_relaxation": {"source": "a calculated one, made by putting other elements into a structure from the Materials Project or the Crystallography Open Database and relaxing it with the learned potential PET-OMat", "space_group": "Imma", "cell": {"a": 6.038, "b": 6.13, "c": 6.549}, "sites": [["Cu", "4c", 0.25, 0.25, 0.25], ["Mn", "4e", 0, 0.25, 0.7228], ["O", "4e", 0, 0.25, 0.4266], ["O", "8g", 0.25, 0.5547, 0.25], ["F", "4e", 0, 0.25, 0.013]]}}, "notes_on_the_results": {"notes": ["The states at the Fermi level are averaged over about 0.1 eV. Its bands overlap so little that this average may be what gives it most of them, so they and the Sommerfeld coefficient are only rough.", "Through its 4 O and 2 F, Cu shares edges with 2 Cu, and corners with 8 Mn. Through its 5 O and 1 F, Mn shares edges with 2 Mn, and corners with 8 Cu.", "The formation energy is relative to fcc Cu, antiferromagnetic δ-Mn (lower in r²SCAN than its usual form), O₂ molecules and F₂ molecules.", "Any gap is under 0.05 eV, as the valence and conduction bands touch or nearly do. They are at most 0.03 eV apart."]}, "run_times": {"relaxation_and_ground_state": ["r²SCAN single point, 6 runs (12 atoms): from 19 s (72 k-points, spin-polarised) to 42 s (6×6×6 k-mesh, spin-polarised, light settings) on 4 vCPUs (Intel Xeon), summing to 3.2 min.", "r²SCAN single point, 16 runs (spin-polarised): from 8 s (24 atoms, 108 k-points, light settings) to 47 s (24 atoms, 384 k-points) on 16 vCPUs, summing to 4.5 min.", "r²SCAN relaxation, 3 runs: from 15 s (12 atoms, 7×7×7 k-mesh, 9 steps) to 37 s (24 atoms, 180 k-points, spin-polarised, 5 steps) on 16 vCPUs (Intel Xeon), summing to 70 s.", "r²SCAN single point with band energies, 3 runs (24 atoms, 384 k-points, spin-polarised): from 48 s (bands at 15 k-points) to 1.9 min (bands at 299 k-points) on 16 vCPUs (Intel Xeon), summing to 3.5 min.", "Together these used 2.7 vCPU-hours."]}}